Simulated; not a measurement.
{"formula": "TlAgPaTe3", "space_group": "Cmcm", "property": "band gap", "method": {"name": "HSE06, without phonons or spin–orbit coupling", "program": "dft", "known_error": "We have no test on such magnets, and in our tests on four magnetic dioxides of actinides HSE06 missed the measured gap by 0.3 eV on average."}, "notes": ["Whether the gap is direct is judged in the zone of the magnetic cell, which is twice as large as the crystal's primitive cell and folds its bands.", "Spin–orbit coupling, which is left out, splits a partly filled f shell, and may change this gap markedly.", "The remaining notes are on the crystal's structure and ground state.", "Few compounds of Pa have been made, so a missing competing phase is likelier than usual.", "A partly filled 5f shell has several states in r²SCAN, and a calculation can end in one that is up to 0.1 eV per atom above the lowest, with another gap and another ranking of the magnetic orders.", "r²SCAN+rVV10 can choose the wrong magnetic order, or give one to a crystal that really has none."], "caution": "The crystal's structure or ground state is in some doubt; see the notes after the results.", "values": {"band_gap_eV": 1.89, "gap_type": "indirect", "least_direct_gap_eV": 1.97, "band_gap_with_spin_orbit_eV": null}, "structure": {"cell": {"a": 4.442, "b": 15.075, "c": 11.472}, "sites": [["Tl", "4c", 0, 0.2428, 0.25], ["Ag", "4c", 0, 0.5356, 0.25], ["Pa", "4a", 0, 0, 0], ["Te", "4c", 0, 0.9205, 0.25], ["Te", "8f", 0, 0.3609, 0.5498]], "relaxed_in": "r²SCAN+rVV10", "starting_structure": "a calculated one from the Open Quantum Materials Database"}, "ground_state": {"method": "r²SCAN+rVV10", "program": "dft", "energy_above_hull_meV_per_atom": 0, "band_gap_eV": 0.73, "band_gap_with_spin_orbit_eV": 0.51, "magnetic_order": "antiferromagnetic"}, "notes_on_the_results": {"notes": ["HSE06 with spin–orbit coupling isn't set up here for magnets. The change that the coupling makes in r²SCAN+rVV10 would leave a gap of 1.67 eV, but what it does to this partly filled shell there needn't hold in HSE06.", "The remaining notes are on the crystal's structure and ground state.", "The ground state's moments on protactinium are the spins alone, without the orbital moments that spin–orbit coupling brings. The real moments on protactinium, and their order, may be quite different, or they may vanish.", "The ground state's band edges weren't searched for again with spin–orbit coupling, so its gap with that may be too wide."]}, "run_times": {"this_property": ["HSE06 single point with band energies, 2 runs (24 atoms, 12 k-points, bands at 8 k-points, spin-polarised): 24 to 28 min each on 32 vCPUs (Intel Xeon).", "PBEsol+U single point, 2 runs (24 atoms, 4 k-points, spin-polarised): 25 s to 19 min each on 4 vCPUs (Intel Xeon).", "PBEsol+U search for the lowest filling of the orbitals (24 atoms, 4 k-points, spin-polarised, light settings): 5.6 min on 4 vCPUs (Intel Xeon).", "Together these used 29 vCPU-hours."]}}